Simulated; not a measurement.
{"formula": "KTl2MoF6", "space_group": "Fm-3m", "property": "magnetic ordering temperature, exchange couplings and magnons", "method": {"name": "r²SCAN+U (U = 2.7 eV on Mo) fit to collinear orders' energies, with a classical Monte Carlo", "program": "The DFT code and UppASD 6.0.2", "known_error": "On oxides and fluorides with a U it was mostly too low, and came within a quarter of the measured ordering temperature for 7 of 9 in our first test but only 1 of 11 in a second, where it gave 0.1 to 2 times the measured one, and it was far too high for a ferromagnetic iodide."}, "notes": ["These values belong to the calculated collinear order, which may well not be the real one, and another order would have others.", "The couplings are from the energies of collinear orders, with the relaxed crystal held. 10 runs were made, in cells of up to 40 atoms. The k-meshes have 12 to 36 points.", "The model leaves out anisotropy, which can hold a collinear order against a small gain.", "The Curie–Weiss temperature is much rougher than an ordering temperature, and can have the wrong sign where couplings compete.", "A coupling's neighbours are the number of such pairs that an atom of its first site has, on average.", "With the same couplings, quantum spins S would have mean-field and Curie–Weiss temperatures (S + 1)/S times as large as these classical ones.", "With a U the couplings and magnons may still be too strong. Classical spins order too low, which can hide that in the temperature.", "The values leave out spin–orbit coupling.", "The remaining notes are on the crystal's structure and ground state.", "The gap in r²SCAN+U may be too narrow, but a U on Mo or W can also open a gap in a crystal that is really a metal.", "r²SCAN+U can choose the wrong magnetic order, or give one to a crystal that really has none."], "caution": "Some of these results are doubtful; see the notes after them.", "values": {"curie_temperature_K": null, "mean_field_temperature_K": null, "curie_weiss_temperature_K": -0.68, "model_keeps_the_order": false, "magnon_bandwidth_meV": null, "mean_spins_with_what_they_induce_μB": {"Mo": 3.0}, "chief_couplings": [{"pair": "Mo–Mo", "distance_Å": 6.4, "neighbours": 12, "J_meV": -0.01}, {"pair": "Mo–Mo", "distance_Å": 9.06, "neighbours": 6, "J_meV": 0.0}]}, "structure": {"cell": {"a": 9.056}, "sites": [["K", "4a", 0, 0, 0], ["Tl", "8c", 0.25, 0.25, 0.25], ["Mo", "4b", 0.5, 0.5, 0.5], ["F", "24e", 0.2731, 0, 0]], "relaxed_in": "r²SCAN+U (U = 2.7 eV on Mo)", "starting_structure": "a measured one from the Crystallography Open Database"}, "ground_state": {"method": "r²SCAN+U", "program": "dft", "energy_above_hull_meV_per_atom": 14, "magnetic_order": "ferromagnetic", "kind_of_order_is_decided_in_this_method": false}, "notes_on_the_results": {"notes": ["They are fitted to E = −Σ J e·e over pairs of unit vectors, so a positive J favours parallel spins. There are 2 couplings, out to 9.1 Å, which take in those of longer bonds. The fit misses the energies by 0.00 meV per spin, where those energies span 0.11 meV per spin. One of the orders lies 0.11 meV per spin below the calculated order.", "All of one atom's couplings add up to: Mo −0.18 meV.", "Cooled in UppASD, the model ends in another collinear order, 0.11 meV per spin below this order. In that state the Mo–Mo pairs at 6.40 Å that are parallel in this order have a mean cosine of −0.33, and the Mo–Mo pairs at 9.06 Å that are parallel in this order have a mean cosine of +0.33.", "In a classical Monte Carlo (UppASD) the cooled state orders at 0.07 K, against 0.20 K in mean field. Since that state isn't the collinear order that was calculated, neither of its temperatures is given as a value.", "The remaining notes are on the crystal's structure and ground state.", "The magnetic order is undecided, since the lowest states are too close to rank with confidence."]}, "run_times": {"this_property": ["r²SCAN+U single point, 6 runs (spin-polarised): from 14 s (20 atoms, 36 k-points) to 34 s (40 atoms, 16 k-points) on 4 vCPUs (AMD EPYC), summing to 2.4 min.", "r²SCAN+U single point, 4 runs (40 atoms, 12 k-points, spin-polarised): 12 to 13 s each on 16 vCPUs (AMD EPYC), summing to 49 s.", "UppASD, classical Heisenberg Monte Carlo temperature scan with the model's ground state (1 spin and 9 couplings per cell, supercells of some thousands of spins): 32 s on 16 vCPUs (AMD EPYC).", "Together these used 31 vCPU-minutes."]}}